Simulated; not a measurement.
{"formula": "GeS2", "space_group": "P2_1/c", "property": "infrared spectrum", "method": {"name": "r²SCAN+rVV10, from the harmonic vibrations at Γ and the Born charges, with the response to a field in r²SCAN", "program": "dft", "known_error": "In our tests of r²SCAN on 200 measured infrared and Raman lines of 41 crystals, half of the frequencies were within 1.6% and nine in ten within 7%, soft ones worst, but no intensity was compared with a measurement."}, "notes": ["By symmetry, the optical modes are 36Ag + 36Bg, seen in Raman spectra alone; and 35Au + 34Bu, seen in infrared spectra alone.", "Only a few kinds of bond are examined in naming a mode's motion, so it may also stretch others.", "The lines are at their harmonic, transverse frequencies. Stability away from Γ wasn't calculated. Intensities are areas, averaged over directions and for a mole of the formula as it's written. A relative one has the largest as 100, and is null where symmetry forbids the line. Brackets give the direction of the field that is absorbed. Only the main shares of the kinetic energy are given.", "The remaining notes are on the crystal's structure and ground state.", "A real form can lie above another if it is made at high pressure or temperature. DFT can also misrank two forms, as r²SCAN puts rutile above anatase, and hcp Co above bcc.", "The gap in r²SCAN+rVV10 is typically 20 to 30% too narrow, by our tests."], "caution": "The crystal's structure or ground state is in some doubt; see the notes after the results.", "structure": {"cell": {"a": 6.719, "b": 16.122, "c": 11.445, "beta": 90.79}, "sites": [["Ge", "4e", 0.1576, 0.1527, 0.279], ["Ge", "4e", 0.1734, 0.6925, 0.7761], ["Ge", "4e", 0.329, 0.1516, 0.7208], ["Ge", "4e", 0.3399, 0.5026, 0.7045], ["S", "4e", 0.0731, 0.1691, 0.5998], ["S", "4e", 0.1686, 0.6772, 0.2133], ["S", "4e", 0.1763, 0.6091, 0.622], ["S", "4e", 0.2213, 0.0364, 0.3779], ["S", "4e", 0.2727, 0.1129, 0.1053], ["S", "4e", 0.3293, 0.2442, 0.8633], ["S", "4e", 0.3332, 0.0257, 0.8006], ["S", "4e", 0.4202, 0.6677, 0.9019]], "relaxed_in": "r²SCAN+rVV10", "starting_structure": "a measured one from the Crystallography Open Database"}, "values": {"infrared_active_lines": 69, "strongest_line_cm-1": 356, "its_intensity_km_per_mol": 158, "total_intensity_km_per_mol": 712, "highest_polar_longitudinal_frequency_cm-1": 455, "lines": [{"frequency_cm-1": 23, "symmetry": "Ag", "relative_intensity": null, "raman_active": true, "kinetic_energy": "S 52%, Ge 48%"}, {"frequency_cm-1": 26, "symmetry": "Bg", "relative_intensity": null, "raman_active": true, "kinetic_energy": "Ge 54%, S 46%"}, {"frequency_cm-1": 27, "symmetry": "Ag", "relative_intensity": null, "raman_active": true, "kinetic_energy": "Ge 53%, S 47%"}, {"frequency_cm-1": 39, "symmetry": "Ag", "relative_intensity": null, "raman_active": true, "kinetic_energy": "S 53%, Ge 47%"}, {"frequency_cm-1": 39, "symmetry": "Au (∥ b)", "relative_intensity": 0, "raman_active": false, "kinetic_energy": "S 57%, Ge 43%"}, {"frequency_cm-1": 41, "symmetry": "Bg", "relative_intensity": null, "raman_active": true, "kinetic_energy": "S 69%, Ge 31%"}, {"frequency_cm-1": 44, "symmetry": "Ag", "relative_intensity": null, "raman_active": true, "kinetic_energy": "Ge 50%, S 50%"}, {"frequency_cm-1": 48, "symmetry": "Au (∥ b)", "relative_intensity": 0, "raman_active": false, "kinetic_energy": "S 50%, Ge 50%"}, {"frequency_cm-1": 48, "symmetry": "Bg", "relative_intensity": null, "raman_active": true, "kinetic_energy": "Ge 52%, S 48%"}, {"frequency_cm-1": 50, "symmetry": "Bu (⊥ b)", "relative_intensity": 0, "raman_active": false, "kinetic_energy": "S 73%, Ge 27%"}, {"frequency_cm-1": 52, "symmetry": "Au (∥ b)", "relative_intensity": 0, "raman_active": false, "kinetic_energy": "Ge 51%, S 49%"}, {"frequency_cm-1": 52, "symmetry": "Bg", "relative_intensity": null, "raman_active": true, "kinetic_energy": "S 67%, Ge 33%"}, {"frequency_cm-1": 54, "symmetry": "Bu (⊥ b)", "relative_intensity": 0, "raman_active": false, "kinetic_energy": "S 69%, Ge 31%"}, {"frequency_cm-1": 62, "symmetry": "Au (∥ b)", "relative_intensity": 0, "raman_active": false, "kinetic_energy": "S 53%, Ge 47%"}, {"frequency_cm-1": 63, "symmetry": "Ag", "relative_intensity": null, "raman_active": true, "kinetic_energy": "S 54%, Ge 46%"}, {"frequency_cm-1": 68, "symmetry": "Bg", "relative_intensity": null, "raman_active": true, "kinetic_energy": "S 61%, Ge 39%"}, {"frequency_cm-1": 72, "symmetry": "Bu (⊥ b)", "relative_intensity": 0, "raman_active": false, "kinetic_energy": "S 58%, Ge 42%"}, {"frequency_cm-1": 83, "symmetry": "Au (∥ b)", "relative_intensity": 0, "raman_active": false, "kinetic_energy": "S 79%, Ge 21%"}, {"frequency_cm-1": 84, "symmetry": "Ag", "relative_intensity": null, "raman_active": true, "kinetic_energy": "S 83%, Ge 17%"}, {"frequency_cm-1": 84, "symmetry": "Bu (⊥ b)", "relative_intensity": 0, "raman_active": false, "kinetic_energy": "Ge 63%, S 37%"}, {"frequency_cm-1": 86, "symmetry": "Bg", "relative_intensity": null, "raman_active": true, "kinetic_energy": "Ge 63%, S 37%"}, {"frequency_cm-1": 90, "symmetry": "Au (∥ b)", "relative_intensity": 0, "raman_active": false, "kinetic_energy": "S 79%, Ge 21%"}, {"frequency_cm-1": 90, "symmetry": "Ag", "relative_intensity": null, "raman_active": true, "kinetic_energy": "S 85%"}, {"frequency_cm-1": 92, "symmetry": "Bg", "relative_intensity": null, "raman_active": true, "kinetic_energy": "S 65%, Ge 35%"}, {"frequency_cm-1": 94, "symmetry": "Au (∥ b)", "relative_intensity": 0, "raman_active": false, "kinetic_energy": "S 61%, Ge 39%"}, {"frequency_cm-1": 95, "symmetry": "Ag", "relative_intensity": null, "raman_active": true, "kinetic_energy": "S 53%, Ge 47%"}, {"frequency_cm-1": 95, "symmetry": "Bu (⊥ b)", "relative_intensity": 0, "raman_active": false, "kinetic_energy": "S 68%, Ge 32%"}, {"frequency_cm-1": 100, "symmetry": "Bu (⊥ b)", "relative_intensity": 2, "raman_active": false, "kinetic_energy": "S 68%, Ge 32%"}, {"frequency_cm-1": 102, "symmetry": "Bg", "relative_intensity": null, "raman_active": true, "kinetic_energy": "S 69%, Ge 31%"}, {"frequency_cm-1": 103, "symmetry": "Au (∥ b)", "relative_intensity": 0, "raman_active": false, "kinetic_energy": "S 53%, Ge 47%"}, {"frequency_cm-1": 103, "symmetry": "Ag", "relative_intensity": null, "raman_active": true, "kinetic_energy": "S 63%, Ge 37%"}, {"frequency_cm-1": 104, "symmetry": "Bu (⊥ b)", "relative_intensity": 0, "raman_active": false, "kinetic_energy": "S 63%, Ge 37%"}, {"frequency_cm-1": 105, "symmetry": "Bg", "relative_intensity": null, "raman_active": true, "kinetic_energy": "S 71%, Ge 29%"}, {"frequency_cm-1": 106, "symmetry": "Au (∥ b)", "relative_intensity": 0, "raman_active": false, "kinetic_energy": "S 68%, Ge 32%"}, {"frequency_cm-1": 108, "symmetry": "Ag", "relative_intensity": null, "raman_active": true, "kinetic_energy": "S 54%, Ge 46%"}, {"frequency_cm-1": 108, "symmetry": "Bg", "relative_intensity": null, "raman_active": true, "kinetic_energy": "S 71%, Ge 29%"}, {"frequency_cm-1": 113, "symmetry": "Bu (⊥ b)", "relative_intensity": 0, "raman_active": false, "kinetic_energy": "S 76%, Ge 24%"}, {"frequency_cm-1": 115, "symmetry": "Au (∥ b)", "relative_intensity": 2, "raman_active": false, "kinetic_energy": "S 64%, Ge 36%"}, {"frequency_cm-1": 117, "symmetry": "Bu (⊥ b)", "relative_intensity": 0, "raman_active": false, "kinetic_energy": "S 57%, Ge 43%"}, {"frequency_cm-1": 118, "symmetry": "Bg", "relative_intensity": null, "raman_active": true, "kinetic_energy": "S 51%, Ge 49%"}, {"frequency_cm-1": 121, "symmetry": "Ag", "relative_intensity": null, "raman_active": true, "kinetic_energy": "S 62%, Ge 38%"}, {"frequency_cm-1": 121, "symmetry": "Au (∥ b)", "relative_intensity": 0, "raman_active": false, "kinetic_energy": "S 73%, Ge 27%"}, {"frequency_cm-1": 122, "symmetry": "Ag", "relative_intensity": null, "raman_active": true, "kinetic_energy": "S 57%, Ge 43%"}, {"frequency_cm-1": 123, "symmetry": "Au (∥ b)", "relative_intensity": 0, "raman_active": false, "kinetic_energy": "Ge 56%, S 44%"}, {"frequency_cm-1": 124, "symmetry": "Bg", "relative_intensity": null, "raman_active": true, "kinetic_energy": "S 56%, Ge 44%"}, {"frequency_cm-1": 125, "symmetry": "Ag", "relative_intensity": null, "raman_active": true, "kinetic_energy": "S 68%, Ge 32%"}, {"frequency_cm-1": 126, "symmetry": "Bu (⊥ b)", "relative_intensity": 0, "raman_active": false, "kinetic_energy": "S 52%, Ge 48%"}, {"frequency_cm-1": 127, "symmetry": "Bu (⊥ b)", "relative_intensity": 0, "raman_active": false, "kinetic_energy": "S 61%, Ge 39%"}, {"frequency_cm-1": 129, "symmetry": "Bg", "relative_intensity": null, "raman_active": true, "kinetic_energy": "S 62%, Ge 38%"}, {"frequency_cm-1": 138, "symmetry": "Bg", "relative_intensity": null, "raman_active": true, "kinetic_energy": "S 68%, Ge 32%"}, {"frequency_cm-1": 139, "symmetry": "Bu (⊥ b)", "relative_intensity": 0, "raman_active": false, "kinetic_energy": "S 71%, Ge 29%"}, {"frequency_cm-1": 141, "symmetry": "Ag", "relative_intensity": null, "raman_active": true, "kinetic_energy": "S 61%, Ge 39%"}, {"frequency_cm-1": 143, "symmetry": "Au (∥ b)", "relative_intensity": 5, "raman_active": false, "kinetic_energy": "S 60%, Ge 40%"}, {"frequency_cm-1": 149, "symmetry": "Bu (⊥ b)", "relative_intensity": 8, "raman_active": false, "kinetic_energy": "S 59%, Ge 41%"}, {"frequency_cm-1": 149, "symmetry": "Bg", "relative_intensity": null, "raman_active": true, "kinetic_energy": "S 65%, Ge 35%"}, {"frequency_cm-1": 151, "symmetry": "Au (∥ b)", "relative_intensity": 0, "raman_active": false, "kinetic_energy": "S 86%"}, {"frequency_cm-1": 151, "symmetry": "Ag", "relative_intensity": null, "raman_active": true, "kinetic_energy": "S 83%, Ge 17%"}, {"frequency_cm-1": 156, "symmetry": "Bg", "relative_intensity": null, "raman_active": true, "kinetic_energy": "S 72%, Ge 28%"}, {"frequency_cm-1": 157, "symmetry": "Bu (⊥ b)", "relative_intensity": 1, "raman_active": false, "kinetic_energy": "S 77%, Ge 23%"}, {"frequency_cm-1": 165, "symmetry": "Ag", "relative_intensity": null, "raman_active": true, "kinetic_energy": "S 74%, Ge 26%"}, {"frequency_cm-1": 166, "symmetry": "Au (∥ b)", "relative_intensity": 7, "raman_active": false, "kinetic_energy": "S 74%, Ge 26%"}, {"frequency_cm-1": 170, "symmetry": "Ag", "relative_intensity": null, "raman_active": true, "kinetic_energy": "S 53%, Ge 47%"}, {"frequency_cm-1": 171, "symmetry": "Au (∥ b)", "relative_intensity": 1, "raman_active": false, "kinetic_energy": "S 52%, Ge 48%"}, {"frequency_cm-1": 178, "symmetry": "Bu (⊥ b)", "relative_intensity": 0, "raman_active": false, "kinetic_energy": "Ge 53%, S 47%"}, {"frequency_cm-1": 178, "symmetry": "Bg", "relative_intensity": null, "raman_active": true, "kinetic_energy": "S 52%, Ge 48%"}, {"frequency_cm-1": 179, "symmetry": "Bg", "relative_intensity": null, "raman_active": true, "kinetic_energy": "S 70%, Ge 30%"}, {"frequency_cm-1": 179, "symmetry": "Bu (⊥ b)", "relative_intensity": 5, "raman_active": false, "kinetic_energy": "S 69%, Ge 31%"}, {"frequency_cm-1": 181, "symmetry": "Ag", "relative_intensity": null, "raman_active": true, "kinetic_energy": "S 65%, Ge 35%"}, {"frequency_cm-1": 184, "symmetry": "Bu (⊥ b)", "relative_intensity": 0, "raman_active": false, "kinetic_energy": "S 62%, Ge 38%"}, {"frequency_cm-1": 184, "symmetry": "Au (∥ b)", "relative_intensity": 11, "raman_active": false, "kinetic_energy": "S 65%, Ge 35%"}, {"frequency_cm-1": 188, "symmetry": "Bg", "relative_intensity": null, "raman_active": true, "kinetic_energy": "S 62%, Ge 38%"}, {"frequency_cm-1": 210, "symmetry": "Ag", "relative_intensity": null, "raman_active": true, "kinetic_energy": "Ge 59%, S 41%"}, {"frequency_cm-1": 212, "symmetry": "Au (∥ b)", "relative_intensity": 0, "raman_active": false, "kinetic_energy": "Ge 57%, S 43%"}, {"frequency_cm-1": 220, "symmetry": "Ag", "relative_intensity": null, "raman_active": true, "kinetic_energy": "Ge 64%, S 36%"}, {"frequency_cm-1": 221, "symmetry": "Au (∥ b)", "relative_intensity": 0, "raman_active": false, "kinetic_energy": "Ge 64%, S 36%"}, {"frequency_cm-1": 241, "symmetry": "Bu (⊥ b)", "relative_intensity": 0, "raman_active": false, "kinetic_energy": "Ge 66%, S 34%"}, {"frequency_cm-1": 243, "symmetry": "Bg", "relative_intensity": null, "raman_active": true, "kinetic_energy": "Ge 66%, S 34%"}, {"frequency_cm-1": 330, "symmetry": "Ag", "relative_intensity": null, "raman_active": true, "kinetic_energy": "S 85%", "motion": "stretches Ge–S"}, {"frequency_cm-1": 331, "symmetry": "Au (∥ b)", "relative_intensity": 56, "raman_active": false, "kinetic_energy": "S 84%, Ge 16%", "motion": "stretches Ge–S"}, {"frequency_cm-1": 332, "symmetry": "Bg", "relative_intensity": null, "raman_active": true, "kinetic_energy": "S 93%", "motion": "stretches Ge–S"}, {"frequency_cm-1": 335, "symmetry": "Bu (⊥ b)", "relative_intensity": 2, "raman_active": false, "kinetic_energy": "S 95%", "motion": "stretches Ge–S"}, {"frequency_cm-1": 339, "symmetry": "Ag", "relative_intensity": null, "raman_active": true, "kinetic_energy": "S 74%, Ge 26%", "motion": "stretches Ge–S"}, {"frequency_cm-1": 340, "symmetry": "Au (∥ b)", "relative_intensity": 0, "raman_active": false, "kinetic_energy": "S 73%, Ge 27%", "motion": "stretches Ge–S"}, {"frequency_cm-1": 341, "symmetry": "Bu (⊥ b)", "relative_intensity": 0, "raman_active": false, "kinetic_energy": "S 74%, Ge 26%", "motion": "stretches Ge–S"}, {"frequency_cm-1": 341, "symmetry": "Bg", "relative_intensity": null, "raman_active": true, "kinetic_energy": "S 74%, Ge 26%", "motion": "stretches Ge–S"}, {"frequency_cm-1": 355, "symmetry": "Au (∥ b)", "relative_intensity": 71, "raman_active": false, "kinetic_energy": "S 85%, Ge 15%", "motion": "stretches Ge–S"}, {"frequency_cm-1": 355, "symmetry": "Ag", "relative_intensity": null, "raman_active": true, "kinetic_energy": "S 77%, Ge 23%", "motion": "stretches Ge–S"}, {"frequency_cm-1": 356, "symmetry": "Au (∥ b)", "relative_intensity": 39, "raman_active": false, "kinetic_energy": "S 78%, Ge 22%", "motion": "stretches Ge–S"}, {"frequency_cm-1": 356, "symmetry": "Ag", "relative_intensity": null, "raman_active": true, "kinetic_energy": "S 80%, Ge 20%", "motion": "stretches Ge–S"}, {"frequency_cm-1": 356, "symmetry": "Bg", "relative_intensity": null, "raman_active": true, "kinetic_energy": "S 75%, Ge 25%", "motion": "stretches Ge–S"}, {"frequency_cm-1": 356, "symmetry": "Bu (⊥ b)", "relative_intensity": 100, "raman_active": false, "kinetic_energy": "S 74%, Ge 26%", "motion": "stretches Ge–S"}, {"frequency_cm-1": 358, "symmetry": "Au (∥ b)", "relative_intensity": 5, "raman_active": false, "kinetic_energy": "S 86%", "motion": "stretches Ge–S"}, {"frequency_cm-1": 358, "symmetry": "Ag", "relative_intensity": null, "raman_active": true, "kinetic_energy": "S 89%", "motion": "stretches Ge–S"}, {"frequency_cm-1": 361, "symmetry": "Bg", "relative_intensity": null, "raman_active": true, "kinetic_energy": "S 97%", "motion": "stretches Ge–S"}, {"frequency_cm-1": 363, "symmetry": "Bu (⊥ b)", "relative_intensity": 0, "raman_active": false, "kinetic_energy": "S 96%", "motion": "stretches Ge–S"}, {"frequency_cm-1": 363, "symmetry": "Bg", "relative_intensity": null, "raman_active": true, "kinetic_energy": "S 90%", "motion": "stretches Ge–S"}, {"frequency_cm-1": 363, "symmetry": "Bu (⊥ b)", "relative_intensity": 4, "raman_active": false, "kinetic_energy": "S 89%", "motion": "stretches Ge–S"}, {"frequency_cm-1": 365, "symmetry": "Au (∥ b)", "relative_intensity": 0, "raman_active": false, "kinetic_energy": "S 83%, Ge 17%", "motion": "stretches Ge–S"}, {"frequency_cm-1": 365, "symmetry": "Ag", "relative_intensity": null, "raman_active": true, "kinetic_energy": "S 85%", "motion": "stretches Ge–S"}, {"frequency_cm-1": 367, "symmetry": "Bu (⊥ b)", "relative_intensity": 52, "raman_active": false, "kinetic_energy": "S 76%, Ge 24%", "motion": "stretches Ge–S"}, {"frequency_cm-1": 367, "symmetry": "Bg", "relative_intensity": null, "raman_active": true, "kinetic_energy": "S 74%, Ge 26%", "motion": "stretches Ge–S"}, {"frequency_cm-1": 371, "symmetry": "Ag", "relative_intensity": null, "raman_active": true, "kinetic_energy": "S 83%, Ge 17%", "motion": "stretches Ge–S"}, {"frequency_cm-1": 371, "symmetry": "Au (∥ b)", "relative_intensity": 4, "raman_active": false, "kinetic_energy": "S 83%, Ge 17%", "motion": "stretches Ge–S"}, {"frequency_cm-1": 371, "symmetry": "Bu (⊥ b)", "relative_intensity": 1, "raman_active": false, "kinetic_energy": "S 91%", "motion": "stretches Ge–S"}, {"frequency_cm-1": 372, "symmetry": "Bg", "relative_intensity": null, "raman_active": true, "kinetic_energy": "S 89%", "motion": "stretches Ge–S"}, {"frequency_cm-1": 374, "symmetry": "Au (∥ b)", "relative_intensity": 3, "raman_active": false, "kinetic_energy": "S 91%", "motion": "stretches Ge–S"}, {"frequency_cm-1": 375, "symmetry": "Ag", "relative_intensity": null, "raman_active": true, "kinetic_energy": "S 90%", "motion": "stretches Ge–S"}, {"frequency_cm-1": 377, "symmetry": "Bg", "relative_intensity": null, "raman_active": true, "kinetic_energy": "S 69%, Ge 31%", "motion": "stretches Ge–S"}, {"frequency_cm-1": 378, "symmetry": "Au (∥ b)", "relative_intensity": 0, "raman_active": false, "kinetic_energy": "S 70%, Ge 30%", "motion": "stretches Ge–S"}, {"frequency_cm-1": 379, "symmetry": "Bu (⊥ b)", "relative_intensity": 6, "raman_active": false, "kinetic_energy": "S 69%, Ge 31%", "motion": "stretches Ge–S"}, {"frequency_cm-1": 379, "symmetry": "Ag", "relative_intensity": null, "raman_active": true, "kinetic_energy": "S 72%, Ge 28%", "motion": "stretches Ge–S"}, {"frequency_cm-1": 382, "symmetry": "Bg", "relative_intensity": null, "raman_active": true, "kinetic_energy": "S 69%, Ge 31%", "motion": "stretches Ge–S"}, {"frequency_cm-1": 387, "symmetry": "Bg", "relative_intensity": null, "raman_active": true, "kinetic_energy": "S 71%, Ge 29%", "motion": "stretches Ge–S"}, {"frequency_cm-1": 387, "symmetry": "Bu (⊥ b)", "relative_intensity": 0, "raman_active": false, "kinetic_energy": "S 69%, Ge 31%", "motion": "stretches Ge–S"}, {"frequency_cm-1": 388, "symmetry": "Au (∥ b)", "relative_intensity": 0, "raman_active": false, "kinetic_energy": "S 69%, Ge 31%", "motion": "stretches Ge–S"}, {"frequency_cm-1": 388, "symmetry": "Ag", "relative_intensity": null, "raman_active": true, "kinetic_energy": "S 69%, Ge 31%", "motion": "stretches Ge–S"}, {"frequency_cm-1": 391, "symmetry": "Bu (⊥ b)", "relative_intensity": 4, "raman_active": false, "kinetic_energy": "S 68%, Ge 32%", "motion": "stretches Ge–S"}, {"frequency_cm-1": 404, "symmetry": "Bg", "relative_intensity": null, "raman_active": true, "kinetic_energy": "S 66%, Ge 34%", "motion": "stretches Ge–S"}, {"frequency_cm-1": 404, "symmetry": "Bu (⊥ b)", "relative_intensity": 2, "raman_active": false, "kinetic_energy": "S 66%, Ge 34%", "motion": "stretches Ge–S"}, {"frequency_cm-1": 404, "symmetry": "Au (∥ b)", "relative_intensity": 5, "raman_active": false, "kinetic_energy": "S 67%, Ge 33%", "motion": "stretches Ge–S"}, {"frequency_cm-1": 404, "symmetry": "Ag", "relative_intensity": null, "raman_active": true, "kinetic_energy": "S 66%, Ge 34%", "motion": "stretches Ge–S"}, {"frequency_cm-1": 406, "symmetry": "Ag", "relative_intensity": null, "raman_active": true, "kinetic_energy": "S 67%, Ge 33%", "motion": "stretches Ge–S"}, {"frequency_cm-1": 406, "symmetry": "Au (∥ b)", "relative_intensity": 3, "raman_active": false, "kinetic_energy": "S 65%, Ge 35%", "motion": "stretches Ge–S"}, {"frequency_cm-1": 408, "symmetry": "Bu (⊥ b)", "relative_intensity": 0, "raman_active": false, "kinetic_energy": "S 68%, Ge 32%", "motion": "stretches Ge–S"}, {"frequency_cm-1": 414, "symmetry": "Bg", "relative_intensity": null, "raman_active": true, "kinetic_energy": "S 68%, Ge 32%", "motion": "stretches Ge–S"}, {"frequency_cm-1": 423, "symmetry": "Au (∥ b)", "relative_intensity": 2, "raman_active": false, "kinetic_energy": "S 72%, Ge 28%", "motion": "stretches Ge–S"}, {"frequency_cm-1": 424, "symmetry": "Ag", "relative_intensity": null, "raman_active": true, "kinetic_energy": "S 72%, Ge 28%", "motion": "stretches Ge–S"}, {"frequency_cm-1": 425, "symmetry": "Bg", "relative_intensity": null, "raman_active": true, "kinetic_energy": "S 69%, Ge 31%", "motion": "stretches Ge–S"}, {"frequency_cm-1": 426, "symmetry": "Bu (⊥ b)", "relative_intensity": 0, "raman_active": false, "kinetic_energy": "S 71%, Ge 29%", "motion": "stretches Ge–S"}, {"frequency_cm-1": 427, "symmetry": "Bg", "relative_intensity": null, "raman_active": true, "kinetic_energy": "S 68%, Ge 32%", "motion": "stretches Ge–S"}, {"frequency_cm-1": 428, "symmetry": "Bu (⊥ b)", "relative_intensity": 0, "raman_active": false, "kinetic_energy": "S 68%, Ge 32%", "motion": "stretches Ge–S"}, {"frequency_cm-1": 428, "symmetry": "Ag", "relative_intensity": null, "raman_active": true, "kinetic_energy": "S 69%, Ge 31%", "motion": "stretches Ge–S"}, {"frequency_cm-1": 431, "symmetry": "Au (∥ b)", "relative_intensity": 2, "raman_active": false, "kinetic_energy": "S 71%, Ge 29%", "motion": "stretches Ge–S"}, {"frequency_cm-1": 432, "symmetry": "Bu (⊥ b)", "relative_intensity": 0, "raman_active": false, "kinetic_energy": "S 71%, Ge 29%", "motion": "stretches Ge–S"}, {"frequency_cm-1": 432, "symmetry": "Bg", "relative_intensity": null, "raman_active": true, "kinetic_energy": "S 73%, Ge 27%", "motion": "stretches Ge–S"}, {"frequency_cm-1": 435, "symmetry": "Au (∥ b)", "relative_intensity": 1, "raman_active": false, "kinetic_energy": "S 67%, Ge 33%", "motion": "stretches Ge–S"}, {"frequency_cm-1": 435, "symmetry": "Ag", "relative_intensity": null, "raman_active": true, "kinetic_energy": "S 68%, Ge 32%", "motion": "stretches Ge–S"}, {"frequency_cm-1": 441, "symmetry": "Ag", "relative_intensity": null, "raman_active": true, "kinetic_energy": "S 60%, Ge 40%", "motion": "stretches Ge–S"}, {"frequency_cm-1": 444, "symmetry": "Bu (⊥ b)", "relative_intensity": 34, "raman_active": false, "kinetic_energy": "S 59%, Ge 41%", "motion": "stretches Ge–S"}, {"frequency_cm-1": 445, "symmetry": "Au (∥ b)", "relative_intensity": 1, "raman_active": false, "kinetic_energy": "S 59%, Ge 41%", "motion": "stretches Ge–S"}, {"frequency_cm-1": 455, "symmetry": "Bg", "relative_intensity": null, "raman_active": true, "kinetic_energy": "S 59%, Ge 41%", "motion": "stretches Ge–S"}]}, "ground_state": {"method": "r²SCAN+rVV10", "program": "dft", "energy_above_hull_meV_per_atom": 8, "magnetic_order": "none"}, "notes_on_the_results": {"notes": ["The Born charges, as means over directions and each element's atoms, are 2.58 for Ge and −1.29 for S. A line's dipole needn't follow from the mean Born charges, since their principal values run from 1.19 to 3.88 for Ge and from −2.42 to −0.53 for S.", "The remaining notes are on the crystal's structure and ground state.", "The crystal lies 8 meV per atom above another structure of this formula, a measured one (COD 1528803) in space group I-42d, whose strongest bonds, judged by their lengths, form a three-dimensional network."]}, "run_times": {"this_property": ["r²SCAN+rVV10 finite-difference Γ-point phonons with their ground state (48 atoms, 16 k-points): 22 min on 16 vCPUs (AMD EPYC).", "r²SCAN DFPT permittivity and Born charges with their ground state (48 atoms, 16 k-points, further k-points of its own for the field's response): 3.8 min on 16 vCPUs (AMD EPYC).", "Together these used 7.0 vCPU-hours."]}}